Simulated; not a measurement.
{"formula": "Ca3RhO6", "space_group": "R-3", "property": "relaxed structure and formation energy", "method": {"name": "r²SCAN", "program": "dft", "known_error": "On oxides and halides in our tests, it missed measured formation enthalpies by 0.07 eV per atom and volumes by 1% on average. Its competing phases and elements may have used any of our builds. Put on one zero, their energies agreed within 0.13 meV per atom in nine of ten, but about one magnetic run in fifty ended in another state."}, "notes": ["A learned potential took the relaxation's first steps, and DFT finished it. No distortion of lower symmetry was looked for, except any that an order of spins or orbitals brings, so the crystal may be unstable against one.", "The hull is built from a list of measured and predicted phases of these elements, in the same method. Most of those were relaxed by a learned potential and then loosely by DFT, which in a few left the potential's cell as it was.", "In our tests the cohesive energies of 22 transition metals missed by 0.4 eV per atom on average, and a compound carries its elements' errors in proportion.", "A label such as Rh1 counts that element's sites, in the structure's order.", "The formation energy is relative to fcc Ca, fcc Rh and O₂ molecules.", "Our list of phases has no other structure of this formula, so none was compared.", "The calculation leaves out spin–orbit coupling, which is strong on Rh, and can change or remove the moments, and with them the order and any gap.", "r²SCAN can choose the wrong magnetic order, or give one to a crystal that really has none."], "caution": "Some of these results are doubtful; see the notes after them.", "structure": {"cell": {"a": 9.345, "c": 10.866}, "sites": [["Ca", "18f", 0.0431, 0.2699, 0.2023], ["Rh", "3a", 0, 0, 0], ["Rh", "3b", 0, 0, 0.5], ["O", "18f", 0.0265, 0.1857, 0.4029], ["O", "18f", 0.0275, 0.1793, 0.896]], "relaxed_in": "r²SCAN", "before_relaxation": {"source": "a calculated one from the Alexandria database", "space_group": "R-3", "cell": {"a": 9.452, "c": 11.004}, "sites": [["Ca", "18f", 0.0434, 0.2694, 0.202], ["Rh", "3a", 0, 0, 0], ["Rh", "3b", 0, 0, 0.5], ["O", "18f", 0.0272, 0.1877, 0.4027], ["O", "18f", 0.0279, 0.1805, 0.8951]]}}, "values": {"formation_energy_eV_per_atom": -2.234, "energy_above_hull_meV_per_atom": 35, "cohesive_energy_eV_per_atom": 5.11, "band_gap_eV": 0.78, "gap_is_direct": false, "least_direct_gap_eV": 0.87, "density_g_per_cm3": 3.87, "volume_Å3_per_atom": 13.7, "magnetic_order": "ferrimagnetic", "kind_of_order_is_decided_in_this_method": true, "net_moment_μB_per_formula_unit": 0.0, "dimensions_of_bonding": 3, "is_polar": false, "nearest_neighbours_Å": {"Rh–O": 1.93, "Ca–O": 2.3}, "neighbours": {"Ca": "6 O at 2.30 to 2.41 Å", "Rh1": "6 O at 1.93 Å [RhO₆ octahedron]", "Rh2": "6 O at 1.94 Å [RhO₆ octahedron, angles 87 to 93°]", "O1": "1 Rh at 1.94 Å and 3 Ca (1 at 2.30, 1 at 2.36 and 1 at 2.41 Å)", "O2": "1 Rh at 1.93 Å and 3 Ca (1 at 2.30, 1 at 2.32 and 1 at 2.34 Å)"}, "shortest_distances_of_other_pairs_Å": {"Ca–Rh": 3.22, "Ca–Ca": 3.41}, "lowest_mixture_of_other_formulas": [{"formula": "Ca5Rh3O12", "space_group": "P-62m", "share_of_atoms": 0.667, "formation_energy_eV_per_atom": -2.113, "structure_is_from": "our own calculations"}, {"formula": "CaO2", "space_group": "C2/c", "share_of_atoms": 0.2, "formation_energy_eV_per_atom": -2.161, "structure_is_from": "OQMD"}, {"formula": "CaO", "space_group": "Fm-3m", "share_of_atoms": 0.133, "formation_energy_eV_per_atom": -3.219, "structure_is_from": "the Materials Project"}], "energy_above_that_mixture_meV_per_atom": 35}, "notes_on_the_results": {"notes": ["Through its 6 O, Ca shares edges with 4 Ca and 2 Rh, and corners with 4 Ca (Ca–O–Ca 113 to 122°) and 2 Rh. Through its 6 O, each Rh shares edges with 6 Ca, and corners with 6 Ca.", "The relaxed crystal is itself among the listed phases, one from Alexandria.", "The band gap runs from the top of the valence bands at the zone-boundary point k = (0, 1, 0.5) in the spin of the positive moments to the bottom of the conduction bands at the zone-boundary point k = (0, 1, 0.5) in the other. The least direct gap within one spin lies at a point near k = (0.87, −0.67, 0.06). Here k is in the reciprocal axes of the conventional cell.", "Without a U, the gap in r²SCAN of a compound with moments on an open d shell can be several times too narrow."]}, "run_times": {"relaxation_and_ground_state": ["The learned potential PET-MAD, first guess at the structure, which DFT may not use (20 atoms): 14 s on 4 vCPUs (AMD EPYC).", "r²SCAN single point, 2 runs (20 atoms): 12 s (81 k-points, light settings) and 13 s (54 k-points, spin-polarised) on 4 vCPUs (AMD EPYC).", "r²SCAN single point, 12 runs (spin-polarised): from 6 s (20 atoms, 81 k-points, light settings) to 69 s (80 atoms, 32 k-points, light settings) on 16 vCPUs (AMD EPYC), summing to 4.0 min.", "r²SCAN relaxation (20 atoms, 81 k-points, spin-polarised, 5 steps): 13 s on 16 vCPUs (AMD EPYC).", "r²SCAN single point with band energies, 2 runs (20 atoms, 128 k-points, spin-polarised): 15 s (bands at 36 k-points) and 21 s (bands at 79 k-points) on 16 vCPUs (AMD EPYC).", "Together these used 80 vCPU-minutes."]}}